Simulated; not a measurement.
{"formula": "ZnCl2", "space_group": "P4_2/nmc", "property": "relaxed structure and formation energy", "method": {"name": "r²SCAN+rVV10", "program": "dft", "known_error": "On layered crystals in our tests, it missed measured formation enthalpies by 0.08 eV per atom and volumes by 1.9% on average. Its competing phases and elements may have used any of our builds. Put on one zero, their energies agreed within 0.13 meV per atom in nine of ten, but about one magnetic run in fifty ended in another state."}, "notes": ["A learned potential took the relaxation's first steps, and DFT finished it. No distortion of lower symmetry was looked for, except any that an order of spins or orbitals brings, so the crystal may be unstable against one.", "The hull is built from a list of measured and predicted phases of these elements, in the same method. Most of those were relaxed by a learned potential and then loosely by DFT, which in a few left the potential's cell as it was.", "The formation energy is relative to hcp Zn and Cl₂ molecules.", "The gap of a halide in r²SCAN+rVV10 is typically 25 to 35% too narrow, by our tests."], "values": {"formation_energy_eV_per_atom": -1.424, "energy_above_hull_meV_per_atom": 0, "cohesive_energy_eV_per_atom": 2.86, "band_gap_eV": 4.42, "gap_is_direct": true, "least_direct_gap_eV": 4.42, "density_g_per_cm3": 3.2, "volume_Å3_per_atom": 23.57, "magnetic_order": "none", "dimensions_of_bonding": 2, "is_polar": false, "nearest_neighbours_Å": {"Zn–Cl": 2.27}, "neighbours": {"Zn": "4 Cl at 2.27 Å [ZnCl₄ tetrahedron]", "Cl": "2 Zn at 2.27 Å (107° apart)"}, "shortest_distances_of_other_pairs_Å": {"Zn–Zn": 3.66}, "lowest_mixture_of_other_formulas": [{"formula": "ZnCl3", "space_group": "P6_3/m", "share_of_atoms": 0.889, "formation_energy_eV_per_atom": -0.77, "structure_is_from": "the Materials Project"}, {"formula": "Zn", "share_of_atoms": 0.111}], "energy_above_that_mixture_meV_per_atom": -740}, "measured": ["Measured at an unlisted temperature: a = 3.700 Å and c = 10.670 Å (Brehler, Zeitschrift für Kristallographie 115, 373, 1961; COD 8103829). The relaxed volume is 3.2% smaller. Only the cell is compared, since that entry's coordinates are uncertain.", "Measured on ZnCl2 (phase not stated): cohesive energy 2.73 eV per atom (heats of formation).", "Measured on ZnCl2 (phase not stated): cohesive energy 184.8 kcal/mol (298 K).", "Measured on ZnCl2 (phase not stated): cohesive energy 188.6 kcal/mol.", "Measured: density 3.09 g/cm³ (β, calculated from lattice parameters).", "Measured on ZnCl2 (Pna21): formation enthalpy -415.1 kJ/mol (at 298 K).", "Measured on ZnCl2 (phase not stated): formation enthalpy -415.05 kJ/mol (298.15 K).", "Measured on ZnCl2 (P21/c): volume 25.10 Å³/atom (diffraction).", "Measured on ZnCl2 (P21/c): volume 25.33 Å³/atom (diffraction)."], "structure": {"origin_choice": 2, "cell": {"a": 3.661, "c": 10.553}, "sites": [["Zn", "2a", 0.75, 0.25, 0.75], ["Cl", "4d", 0.25, 0.25, 0.1222]], "relaxed_in": "r²SCAN+rVV10", "before_relaxation": {"source": "a calculated one from the Materials Project", "space_group": "P4_2/nmc", "origin_choice": 2, "cell": {"a": 3.685, "c": 10.887}, "sites": [["Zn", "2a", 0.75, 0.25, 0.75], ["Cl", "4d", 0.25, 0.25, 0.1269]]}}, "notes_on_the_results": {"notes": ["Through its 4 Cl, Zn shares corners with 4 Zn (Zn–Cl–Zn 107°).", "The strongest bonds, judged by their lengths, form layers, and the shortest contact between those is Cl–Cl at 3.65 Å.", "Another structure of this formula, one from the Materials Project in space group I-42d, lies 2 meV per atom above the crystal, which counts as a tie, and its volume is about 2% larger.", "The relaxed crystal is itself among the listed phases, one from the Materials Project, and the Materials Project or the COD lists a sample in its space group.", "No moments survive from a start with parallel spins.", "The band gap is direct, at Γ."]}, "run_times": {"relaxation_and_ground_state": ["The learned potential PET-MAD, first guess at the structure, which DFT may not use (6 atoms): 9 s on 4 vCPUs (Intel Xeon).", "r²SCAN+rVV10 single point (6 atoms, 64 k-points, spin-polarised): 11 s on 4 vCPUs (AMD EPYC).", "r²SCAN+rVV10 relaxation, 2 runs (6 atoms): 8 s (256 k-points, 2 steps) and 22 s (64 k-points, 7 steps) on 4 vCPUs (AMD EPYC).", "r²SCAN+rVV10 single point with band energies, 2 runs (6 atoms, 100 k-points): 6 s (bands at 3 k-points) and 9 s (bands at 63 k-points) on 4 vCPUs (AMD EPYC).", "Together these used 4.3 vCPU-minutes."]}}